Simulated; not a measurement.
{"formula": "CmP3O9·3H2O", "space_group": "P-6", "property": "band gap", "method": {"name": "HSE06, without phonons or spin–orbit coupling, but for the values that name the coupling", "program": "dft", "known_error": "We have no test on such magnets, and in our tests on four magnetic dioxides of actinides HSE06 missed the measured gap by 0.3 eV on average."}, "notes": ["The least direct gap is taken within one spin.", "That is with the moments along c, and is only an estimate, since a magnet's band edges may be other states in the two methods.", "The remaining notes are on the crystal's structure and ground state.", "Nearly all the compounds of Cm from which the hull is built are copies of like elements' compounds, so a missing competing phase is likelier than usual.", "r²SCAN can choose the wrong magnetic order, or give one to a crystal that really has none."], "caution": "The crystal's structure or ground state is in some doubt; see the notes after the results.", "values": {"band_gap_eV": 7.06, "gap_type": "indirect", "valence_top_at": "M", "conduction_bottom_at": "Γ", "least_direct_gap_eV": 7.3, "least_direct_gap_at": "Γ", "band_gap_with_spin_orbit_eV": 6.01}, "structure": {"cell": {"a": 6.646, "c": 6.091}, "sites": [["Cm", "1a", 0, 0, 0], ["H", "6l", 0.0397, 0.4899, 0.1252], ["P", "3k", 0.3841, 0.2766, 0.5], ["O", "3j", 0.0317, 0.3965, 0], ["O", "3k", 0.4764, 0.0958, 0.5], ["O", "6l", 0.2644, 0.2588, 0.2888]], "relaxed_in": "r²SCAN", "starting_structure": "a guess, made by putting other elements into another crystal's structure, with its cell estimated from like compounds, by learned potentials and a fit to DFT's volumes"}, "ground_state": {"method": "r²SCAN", "program": "dft", "energy_above_hull_meV_per_atom": 34, "band_gap_eV": 4.99, "band_gap_with_spin_orbit_eV": 3.94, "magnetic_order": "ferromagnetic", "kind_of_order_is_decided_in_this_method": false}, "notes_on_the_results": {"notes": ["Both edges belong to the majority spin.", "The gap with spin–orbit coupling is HSE06's, less the 1.05 eV that the coupling takes from the gap in r²SCAN on this structure.", "The remaining notes are on the crystal's structure and ground state.", "The magnetic order is undecided, since the lowest states are too close to rank with confidence.", "The gap depends on the order: in r²SCAN and on the same k-points, another state, with opposed spins and no net moment, has a gap that is 0.07 eV wider."]}, "run_times": {"this_property": ["HSE06 single point with band energies (22 atoms, 3×3×3 k-mesh, bands at 6 k-points, spin-polarised): 2.2 min on 16 vCPUs (Intel Xeon)."]}}